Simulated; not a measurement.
{"series": "The residual resistivity of Al (fcc) with Si on sites of Al", "what_changes": "their number", "about": "These values are gathered from the members' own records, and the series may have further members that aren't given here. A pair of members is compared in the methods that have both. The methods disagree on it if two put it in opposite orders, each by more than any stated margin, and it's otherwise too close to tell if one is within that margin. Signs are counted likewise. A percentage is null where the mean size is within the margin. Agreement between methods doesn't show that they're right.", "quantities": [{"quantity": "the residual resistivity, in µΩ·cm", "methods_and_checks": ["The Kubo–Greenwood formula on plane-wave DFT in VASP, with our own extrapolation from an added scattering rate η to none, in three random supercells of about 200 sites, with their atoms at rest after relaxations by a learned potential and then PBEsol. The cells' scatter leaves a value unsure by several per cent or more, in all the methods alike, so close members' order is unsure. We didn't calculate whether a crystal would hold so much disorder. We compared about 680 of our results with about 3 defects for each 100 sites, in PBEsol, with the dilute limit by another method and program, which they needn't match exactly. In hosts with ample carriers, about 530 defects with no spin gave a median of 0.99 times that limit, with four fifths between 0.78 and 1.22 times, and all between 0.3 and 2.5. Another 70 weak scatterers, whose limit is under 5 µΩ·cm, gave 0.8 to 2.3 times, and 34 that were run with spin 0.2 to 1.9. In semimetals and other hosts with few carriers, 46 gave 0.1 to 3.3 times. That leaves out the cases that we call unresolved and ten whose guests lay in another place, and no larger amount was compared. The functionals share these errors, so their spread is no bound on them. This method narrowly passed its lab check on crystals. r²SCAN (or PBEsol, for three with moments) was off by a factor of 1.32 on average, where our limit for passing is 1.35, against the measured residual resistivities of 21 crystals with 2 to 26% of vacancies or solutes. It gave 0.6 to 1.3 times the measured value, but 3.5 times for one nitride whose perfect crystal is unstable. It put in the right order all ten pairs that differ only in amount, and whose measured values differ by over 20%. None had interstitials or exchanged atoms, and none was of NiAl, TiN, Ru, Mo, Rh or Ir."], "members": [{"member": "2.9 for each 100 of all its sites", "r²SCAN": 2.0, "PBEsol": 1.8, "LDA": 1.7}, {"member": "5.8 for each 100 of all its sites", "r²SCAN": 3.2, "PBEsol": 2.8, "LDA": 2.7}, {"member": "12.0 for each 100 of all its sites", "r²SCAN": 5.6, "PBEsol": 4.9, "LDA": 4.7}], "agreement": {"margin": 2.0, "all methods": {"on_each_member's_sign": {"agree": 2, "disagree": 0, "too_close_to_tell": 1}, "on_each_pair's_order": {"agree": 1, "disagree": 0, "too_close_to_tell": 2}}, "PBEsol against r²SCAN": {"on_each_member's_sign": {"agree": 2, "disagree": 0, "too_close_to_tell": 1}, "on_each_pair's_order": {"agree": 2, "disagree": 0, "too_close_to_tell": 1}, "mean_difference": -0.433, "mean_absolute_difference_as_percent_of_the_mean_size": 12.0, "mean_absolute_difference_in_changes_between_members_as_percent_of_their_mean_size": 13.9}, "LDA against r²SCAN": {"on_each_member's_sign": {"agree": 2, "disagree": 0, "too_close_to_tell": 1}, "on_each_pair's_order": {"agree": 1, "disagree": 0, "too_close_to_tell": 2}, "mean_difference": -0.567, "mean_absolute_difference_as_percent_of_the_mean_size": 15.7, "mean_absolute_difference_in_changes_between_members_as_percent_of_their_mean_size": 16.7}}}]}